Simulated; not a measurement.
{"title": "Cl* + H* → HCl(g), at the two atoms of one dimer (Ge–Cl and Ge–H) on otherwise H-covered Ge(001)-2×1, strained by −1.5% in its plane", "sort": "recombinative desorption", "process": "epitaxy on Ge from the vapour, or its doping, pretreatment or contamination", "equation": "Cl* + H* → HCl(g)", "surface": "H-covered Ge(001)-2×1, strained by −1.5% in its plane: rows of dimers, eight to a cell. Each dangling bond bears H, except at the reacting site. The site is the two atoms of one dimer (Ge and Ge), of which the first bears Cl and the second H. In the equation, * marks a group on the surface.", "series": [{"series": "recombinative desorption, as the strain changes (reaction: Cl* + H* → HCl(g); crystal: Ge; face: (001)-2×1; cover of the other sites: H; at the two atoms of one dimer (Ge–Cl and Ge–H))", "what_changes": "the strain", "here": "strained by −1.5% in its plane"}, {"series": "recombinative desorption, as the crystal changes (reaction: Cl* + H* → HCl(g); face: (001)-2×1; cover of the other sites: H; site: the two atoms of one dimer; strain: strained by −1.5% in its plane)", "what_changes": "the crystal", "here": "Ge, at the two atoms of one dimer (Ge–Cl and Ge–H)"}, {"series": "recombinative desorption, as the reaction changes (crystal: Ge; face: (001)-2×1; cover of the other sites: H; site: the two atoms of one dimer; strain: strained by −1.5% in its plane)", "what_changes": "the reaction", "here": "Cl* + H* → HCl(g), at the two atoms of one dimer (Ge–Cl and Ge–H)"}, {"series": "recombinative desorption, as the cover of the other sites changes (reaction: Cl* + H* → HCl(g); crystal: Ge; face: (001)-2×1; strain: strained by −1.5% in its plane; at the two atoms of one dimer (Ge–Cl and Ge–H))", "what_changes": "the cover of the other sites", "here": "H"}, {"series": "recombinative desorption, as the site changes (reaction: Cl* + H* → HCl(g); crystal: Ge; face: (001)-2×1; cover of the other sites: H; strain: strained by −1.5% in its plane)", "what_changes": "the site", "here": "at the two atoms of one dimer (Ge–Cl and Ge–H)"}], "method": {"slab": "The slab has 7 atomic layers, and was built, before its strain, at the bulk's r²SCAN+rVV10 lattice constants. Its lowest two layers are held, as is the underside's ending of H. The top's reconstruction and cover were chosen, and weren't tested against others. For this record DFT relaxed all but the 64 held atoms of the slab's 160 (Ge₁₁₂H₄₇Cl), in a periodic cell of 15.76 by 15.76 Å at 90° (2.48 nm²) that is 25 Å high.", "dft": "Plane-wave PAW DFT in our DFT code, with a cutoff of 510 eV (around which the plane waves fade out), the single k-point (0.25, 0.25), Gaussian smearing of 0.02 eV and a dipole correction. Each gas is one molecule in a box, at the same cutoff. Structures were converged on r²SCAN+rVV10's own forces, to 0.03 eV/Å unless a doubt says otherwise, by our optimiser, in which a learned potential only chooses the next point. Each energy is then a single point with a search for lower electronic states, magnetic ones included. The values in HSE06-D3(BJ), rev-vdW-DF2 and RPBE are such single points on r²SCAN+rVV10's structures, and not those methods' own minima or saddles. RPBE has no dispersion term, so can put a state that dispersion binds, as it does a large adsorbed molecule, far too high.", "search": "Paths were searched with the potential PET-MAD (PET-MAD-S 1.6, learned from r²SCAN without spin), with D3(BJ) added. From 3 choices of reacting atoms it relaxed 189 poses with the bonds half made, tried to climb from 3 of them to saddles, and drove the bonds from 20 other starts, and found 23 paths, repeats included. One of the lowest paths was then tried in DFT. Each saddle has a negative curvature in DFT, and was followed down on both sides. A lower path, or another reaction altogether, may exist.", "clusters": "A value “on a cluster” is the slab's in HSE06-D3(BJ), plus the named method's less HSE06-D3(BJ)'s on H13ClGe9, which is cut from each structure around the reacting atoms, with H on its 12 cut bonds. A gas is its own cluster. Those runs are our DFT code's, all-electron and scalar-relativistic, with the functionals in x2c-TZVPPall with added diffuse functions, and with no counterpoise correction. Whatever the cluster leaves out, such as most of a molecule's binding by dispersion, stays the hybrid's. As a test of the cut, the change from r²SCAN+rVV10 to HSE06-D3(BJ) in the barrier differs by 0.01 eV between cluster and slab, or 0% of that value.", "zero_point_terms": "They are harmonic, from the vibrations of 8 atoms at and around the reacting bonds, with all the others held. Each is for r²SCAN+rVV10's own states, and needn't suit a method whose value is between others."}, "known_errors": ["This sort of step missed our check against measurements. Against 6 measured barriers to the desorption of H₂ from Si, Ge and diamond, and of HCl and HBr from Ge, with zero-point terms added and the lowest of our mechanisms for each, r²SCAN+rVV10 was off by 0.33 eV on average (15% of their mean size), and too high in 4. On the same structures the error was 0.34 eV (15%) in HSE06-D3(BJ), 0.43 eV (19%) in rev-vdW-DF2, 0.49 eV (21%) in RPBE. Of 8 differences over 0.3 eV between those cases, r²SCAN+rVV10 had the right sign in 8, and was off by 0.63 eV (39%) on average. Most of the references rest on desorption peaks with an assumed prefactor, and are uncertain by about 15%. The largest misses, on diamond, are each for one mechanism. ", "In 94 random steps of this kind, a second search with two to four times the tries found a path more than 0.1 eV lower, or one with no barrier, in 6, where barriers averaged 1.0 eV. Six slower ones hadn't ended, and neither search can find a mechanism that wasn't among its routes.", "On our structures, mostly of non-metals, VASP's single points repeated 133 of r²SCAN+rVV10's barriers to 0.008 eV on average (1% of their mean size), and 159 reaction energies to 0.012 eV (1%). A finer k-mesh moved such values by under 0.01 eV on average (under 1%), and by 0.17 eV at most.", "Energies are electronic ones, extrapolated to no smearing, with no zero-point, thermal or entropy terms and no spin–orbit coupling. They hold for this slab and coverage, and the slab's size wasn't varied for this case."], "reacting_bonds": {"site_and_mechanism": "the two groups join and leave", "bonds_to_form": ["Cl160–H159"], "bonds_to_break": ["Ge12–H159"], "pairs_that_the_search_drew_together": ["Ge12–Cl160"], "bonds_free_to_break_or_stay": ["Ge11–Cl160"]}, "outcome": "One saddle was found on the path. The path's largest rise is from the surface before the step to the products apart.", "values": [{"quantity": "barrier", "definition": "The energy of the saddle less that of the surface before the step.", "eV": {"r²SCAN+rVV10": 1.79, "HSE06-D3(BJ)": 1.77, "rev-vdW-DF2": 1.48, "RPBE": 1.5, "ωB97M-V on a cluster": 1.93}, "agreement": "The slab's 3 methods with dispersion span 0.31 eV, or 17% of r²SCAN+rVV10's value.", "zero_point_term_to_add_eV": {"r²SCAN+rVV10": -0.05}}, {"quantity": "reverse barrier", "definition": "The energy of the saddle less that of the path's end.", "eV": {"r²SCAN+rVV10": 0.0, "HSE06-D3(BJ)": 0.03, "rev-vdW-DF2": 0.03, "RPBE": 0.06, "ωB97M-V on a cluster": 0.08}, "agreement": "The slab's 3 methods with dispersion span 0.03 eV.", "zero_point_term_to_add_eV": {"r²SCAN+rVV10": -0.02}}, {"quantity": "largest rise", "definition": "Each method's own largest rise from one state to a later one, between the reactants and the products, among the states that it calculated. In r²SCAN+rVV10 it's from the surface before the step to the products apart.", "eV": {"r²SCAN+rVV10": 2.11, "HSE06-D3(BJ)": 2.08, "rev-vdW-DF2": 1.7, "RPBE": 1.5, "ωB97M-V on a cluster": 2.15}, "agreement": "The slab's 3 methods with dispersion span 0.41 eV, or 19% of r²SCAN+rVV10's value.", "zero_point_term_to_add_eV": {"r²SCAN+rVV10": -0.06}}, {"quantity": "reaction energy", "definition": "The energy of the products apart less that of the surface before the step. It's negative where the step releases energy. The surface after is the lowest of 3 relaxed forms.", "eV": {"r²SCAN+rVV10": 2.11, "HSE06-D3(BJ)": 2.08, "rev-vdW-DF2": 1.7, "RPBE": 1.41, "ωB97M-V on a cluster": 2.15}, "agreement": "The slab's 3 methods with dispersion agree on the sign, and span 0.41 eV, or 19% of r²SCAN+rVV10's value. RPBE, without dispersion, has the same sign as r²SCAN+rVV10.", "zero_point_term_to_add_eV": {"r²SCAN+rVV10": -0.06}}, {"quantity": "reaction energy before anything leaves", "definition": "The energy of the path's end less that of the surface before the step.", "eV": {"r²SCAN+rVV10": 1.79, "HSE06-D3(BJ)": 1.75, "rev-vdW-DF2": 1.45, "RPBE": 1.45, "ωB97M-V on a cluster": 1.85}, "agreement": "The slab's 3 methods with dispersion agree on the sign, and span 0.34 eV, or 19% of r²SCAN+rVV10's value. RPBE, without dispersion, has the same sign as r²SCAN+rVV10.", "zero_point_term_to_add_eV": {"r²SCAN+rVV10": -0.03}}, {"quantity": "desorption energy of what leaves", "definition": "The energy of the products apart less that of the path's end. It includes the surface's relaxation afterwards, and no barrier to it was searched for.", "eV": {"r²SCAN+rVV10": 0.32, "HSE06-D3(BJ)": 0.33, "rev-vdW-DF2": 0.25, "RPBE": -0.04, "ωB97M-V on a cluster": 0.3}, "agreement": "The slab's 3 methods with dispersion agree on the sign, and span 0.08 eV, or 25% of r²SCAN+rVV10's value. RPBE, without dispersion, has the opposite sign to r²SCAN+rVV10.", "zero_point_term_to_add_eV": {"r²SCAN+rVV10": -0.03}}], "rate_constants": {"about": "log₁₀ of rates in s⁻¹ over one saddle at one site, by harmonic transition-state theory. Each takes its method's energies, and r²SCAN+rVV10's quantum vibrations of the atoms that the zero-point terms cover, with those under 50 cm⁻¹ raised to that. The spread is that of the methods with dispersion. It isn't the whole error, since tunnelling, other paths, anharmonic motion and the other atoms' entropy are left out. None is given where a barrier is too low for the theory, or from a molecule that the method binds by under 3kT. They haven't been checked against measurements, and aren't rates of growth or etching.", "tables": [{"of": "From the surface before the step over the saddle. The products lie above this saddle, so the whole step can be far slower.", "rates": [{"celsius": 300, "log10_per_second": {"r²SCAN+rVV10": -2.2, "HSE06-D3(BJ)": -2.1, "rev-vdW-DF2": 0.5, "RPBE": 0.3, "ωB97M-V on a cluster": -3.5}, "spread_in_decades": 4.0}, {"celsius": 400, "log10_per_second": {"r²SCAN+rVV10": 0.1, "HSE06-D3(BJ)": 0.2, "rev-vdW-DF2": 2.4, "RPBE": 2.2, "ωB97M-V on a cluster": -1.0}, "spread_in_decades": 3.4}, {"celsius": 500, "log10_per_second": {"r²SCAN+rVV10": 1.8, "HSE06-D3(BJ)": 1.9, "rev-vdW-DF2": 3.8, "RPBE": 3.7, "ωB97M-V on a cluster": 0.9}, "spread_in_decades": 2.9}]}, {"of": "Backwards from the path's end over the saddle. The molecule can desorb instead, so this doesn't rank gases by how readily they react.", "rates": [{"celsius": 300, "log10_per_second": {"r²SCAN+rVV10": null, "HSE06-D3(BJ)": null, "rev-vdW-DF2": null, "RPBE": null, "ωB97M-V on a cluster": 11.4}}, {"celsius": 400, "log10_per_second": {"r²SCAN+rVV10": null, "HSE06-D3(BJ)": null, "rev-vdW-DF2": null, "RPBE": null, "ωB97M-V on a cluster": 11.5}}, {"celsius": 500, "log10_per_second": {"r²SCAN+rVV10": null, "HSE06-D3(BJ)": null, "rev-vdW-DF2": null, "RPBE": null, "ωB97M-V on a cluster": 11.5}}]}]}, "states": {"about": "All of these are r²SCAN+rVV10's, unless a key names another method. An atom's number is its place in the cell, and a bonded neighbour is any atom within about 1.3 times the sum of the covalent radii, which at a saddle can be a mere contact. Energies count from the surface before the step, with any arriving gas far away. An imaginary wavenumber is from DFT's curvature along a direction that the optimiser's model gave, so its size is a lower limit. Stiff vibrations are the harmonic ones above 1300 cm⁻¹, of the atoms around the reacting bonds alone. Bader's charges are left out where their basins were doubtful, and on a slab with covalent bonds between like atoms, where their signs can mislead. Löwdin's are on another scale, and are too positive by the electrons that their orbitals miss, as their mean shows. A slab's gap and edges are those of the whole thin slab at its k-points, surface states and underside included, so they aren't the material's own. Those points omit Γ, so they can overstate even the slab's gap, and serve only to compare states. Where a molecule has no bound empty level, its LUMO is a state of its box. The dipole is the whole cell's, and is positive where its positive end is on top.", "in_order": [{"state": "the surface before the step", "is": "a minimum", "energy_eV": 0.0, "lengths_Å": {"Cl160–H159": 3.84, "Ge12–H159": 1.54, "Ge12–Cl160": 3.85, "Ge11–Cl160": 2.19}, "stiff_vibrations_per_cm": [2067], "bonded_neighbours_Å": {"Ge11": "Cl160 2.19, Ge23 2.43, Ge27 2.43, Ge12 2.50", "Ge12": "H159 1.54, Ge28 2.43, Ge24 2.43, Ge11 2.50", "H159": "Ge12 1.54", "Cl160": "Ge11 2.19"}, "loewdin_charges_e": {"Ge11": 0.31, "Ge12": 0.09, "H159": -0.01, "Cl160": -0.28, "mean of all atoms": 0.03}, "gap_eV": {"r²SCAN+rVV10": 1.8, "HSE06-D3(BJ)": 2.19}, "band_edges_from_the_vacuum_eV": {"r²SCAN+rVV10": {"highest_filled": -5.19, "lowest_empty": -3.4}, "HSE06-D3(BJ)": {"highest_filled": -5.37, "lowest_empty": -3.18}}, "dipole_e_Å": 0.01}, {"state": "the path's start", "is": "a minimum", "energy_eV": 0.0, "lengths_Å": {"Cl160–H159": 3.85, "Ge12–H159": 1.54, "Ge12–Cl160": 3.85, "Ge11–Cl160": 2.19}}, {"state": "the saddle", "is": "a saddle", "energy_eV": 1.79, "lengths_Å": {"Cl160–H159": 1.38, "Ge12–H159": 2.18, "Ge12–Cl160": 3.39, "Ge11–Cl160": 2.7}, "angles_deg": {"Ge12–H159–Cl160": 144, "Ge11–Cl160–H159": 70}, "imaginary_wavenumber_per_cm": 65, "stiff_vibrations_per_cm": [1649], "bonded_neighbours_Å": {"Ge11": "Ge27 2.42, Ge23 2.42, Ge12 2.53, Cl160 2.70", "Ge12": "Ge28 2.48, Ge24 2.48, Ge11 2.53", "H159": "Cl160 1.38", "Cl160": "H159 1.38, Ge11 2.70"}, "loewdin_charges_e": {"Ge11": 0.24, "Ge12": -0.16, "H159": 0.21, "Cl160": -0.12, "mean of all atoms": 0.03}, "gap_eV": {"r²SCAN+rVV10": 1.61, "HSE06-D3(BJ)": 2.0}, "dipole_e_Å": 0.17}, {"state": "the path's end", "is": "a minimum", "energy_eV": 1.79, "lengths_Å": {"Cl160–H159": 1.33, "Ge12–H159": 2.43, "Ge12–Cl160": 3.56, "Ge11–Cl160": 2.82}, "stiff_vibrations_per_cm": [2250], "bonded_neighbours_Å": {"Ge11": "Ge27 2.42, Ge23 2.42, Ge12 2.53", "Ge12": "Ge28 2.49, Ge24 2.49, Ge11 2.53", "H159": "Cl160 1.33", "Cl160": "H159 1.33"}, "loewdin_charges_e": {"Ge11": 0.23, "Ge12": -0.17, "H159": 0.24, "Cl160": -0.11, "mean of all atoms": 0.03}, "gap_eV": {"r²SCAN+rVV10": 1.5, "HSE06-D3(BJ)": 1.89}, "dipole_e_Å": 0.21}, {"state": "the surface after the step", "is": "a minimum", "bonded_neighbours_Å": {"Ge11": "Ge27 2.42, Ge23 2.42, Ge12 2.50", "Ge12": "Ge11 2.50, Ge28 2.51, Ge24 2.51"}, "loewdin_charges_e": {"Ge11": 0.22, "Ge12": -0.1, "mean of all atoms": 0.03}, "gap_eV": {"r²SCAN+rVV10": 1.1, "HSE06-D3(BJ)": 1.5}, "band_edges_from_the_vacuum_eV": {"r²SCAN+rVV10": {"highest_filled": -5.03, "lowest_empty": -3.93}, "HSE06-D3(BJ)": {"highest_filled": -5.19, "lowest_empty": -3.7}}, "dipole_e_Å": 0.17}, {"state": "the leaving gas", "is": "a molecule of HCl", "lengths_Å": {"Cl160–H159": 1.28}, "stiff_vibrations_per_cm": [2971], "bonded_neighbours_Å": {"H159": "Cl160 1.28", "Cl160": "H159 1.28"}, "loewdin_charges_e": {"H159": 0.28, "Cl160": -0.19, "mean of all atoms": 0.05}, "homo_lumo_gap_eV": {"r²SCAN+rVV10": 7.77, "HSE06-D3(BJ)": 8.29}}]}, "structures": {"about": "Positions in Å of the reacting groups and the atoms that hold them, with the vacuum along +z. The slab is periodic in its plane, so two bonded atoms may be printed a cell apart. The minima and saddles are r²SCAN+rVV10's.", "the path's start": "Ge11 8.63 7.88 15.38; Ge12 11.13 7.88 15.44; Ge23 7.98 5.88 14.15; Ge24 11.72 5.90 14.16; Ge27 7.98 9.88 14.15; Ge28 11.72 9.86 14.16; H159 11.63 7.88 16.89; Cl160 7.82 7.88 17.42", "the saddle": "Ge11 8.85 7.88 15.12; Ge12 11.30 7.88 15.76; Ge23 7.96 5.85 14.15; Ge24 11.73 5.99 14.21; Ge27 7.96 9.91 14.15; Ge28 11.73 9.77 14.21; H159 9.92 7.88 17.45; Cl160 8.59 7.88 17.80", "the path's end": "Ge11 8.88 7.88 15.10; Ge12 11.31 7.88 15.80; Ge23 7.96 5.86 14.14; Ge24 11.73 6.01 14.21; Ge27 7.96 9.90 14.15; Ge28 11.73 9.76 14.21; H159 9.73 7.87 17.64; Cl160 8.42 7.87 17.88"}, "run_times": ["relaxations with the learned potential PET-MAD and D3(BJ) (160 atoms): 28 s on 8 vCPUs (Intel Xeon).", "search for the step's paths with the learned potential PET-MAD and D3(BJ) (160 atoms): 3,245 s on 16 vCPUs (AMD EPYC).", "r²SCAN+rVV10 relaxation in our DFT code, with the learned potential PET-MAD choosing the steps, 4 runs (158 to 160 atoms): 112 to 245 s each on 16 vCPUs (AMD EPYC, Intel Xeon).", "r²SCAN+rVV10 single point in our DFT code, with a search for lower electronic states, 8 runs (158 to 160 atoms): 200 to 1,223 s each on 16 vCPUs (AMD EPYC, Intel Xeon).", "r²SCAN+rVV10 search for saddles and their ends in our DFT code, with the learned potential PET-MAD choosing the steps (160 atoms): 1,849 s on 16 vCPUs (AMD EPYC).", "r²SCAN+rVV10 relaxation of a molecule in our DFT code, with the learned potential PET-MAD choosing the steps (2 atoms): 28 s on 8 vCPUs (Intel Xeon).", "r²SCAN+rVV10 single point of a molecule in our DFT code, with a search for lower electronic states (2 atoms): 34 s on 8 vCPUs (Intel Xeon).", "rev-vdW-DF2 single point of a molecule in our DFT code, with a search for lower electronic states (2 atoms): 16 s on 8 vCPUs (Intel Xeon).", "RPBE single point of a molecule in our DFT code, with a search for lower electronic states (2 atoms): 9 s on 8 vCPUs (Intel Xeon).", "HSE06-D3(BJ) single point of a molecule in our DFT code, with a search for lower electronic states (2 atoms): 17 s on 8 vCPUs (Intel Xeon).", "rev-vdW-DF2 single point in our DFT code, with a search for lower electronic states (160 atoms): 328 s on 16 vCPUs (Intel Xeon).", "RPBE single point in our DFT code, with a search for lower electronic states (160 atoms): 560 s on 16 vCPUs (Intel Xeon).", "a run of our DFT code that needed more memory, 2 runs (158 to 160 atoms): 710 to 842 s each on 16 vCPUs (AMD EPYC, Intel Xeon).", "HSE06-D3(BJ) single point in our DFT code, with a search for lower electronic states (160 atoms): 693 s on 32 vCPUs (AMD EPYC).", "rev-vdW-DF2 single points on 3 structures in our DFT code, with a search for lower electronic states (160 atoms): 529 s on 16 vCPUs (Intel Xeon).", "RPBE single points on 3 structures in our DFT code, with a search for lower electronic states (160 atoms): 502 s on 16 vCPUs (AMD EPYC).", "HSE06-D3(BJ) single points on 3 structures in our DFT code, with a search for lower electronic states (160 atoms): 3,698 s on 32 vCPUs (Intel Xeon).", "r²SCAN+rVV10 force constants by finite differences in our DFT code, 4 runs (158 to 160 atoms): 1,150 to 3,228 s each on 16 vCPUs (AMD EPYC, Intel Xeon).", "r²SCAN+rVV10 force constants by finite differences in our DFT code (2 atoms): 34 s on 8 vCPUs (Intel Xeon).", "single points of a molecule or a capped cluster in HSE06-D3(BJ), ωB97M-V, r²SCAN+rVV10, in a triple-zeta basis, in our DFT code, 3 runs (23 atoms): 34 to 78 s each on 16 vCPUs (AMD EPYC, Intel Xeon).", "single points of a molecule or a capped cluster in HSE06-D3(BJ), ωB97M-V, r²SCAN+rVV10, in a triple-zeta basis, in our DFT code, 2 runs (2 to 21 atoms): 6 to 72 s each on 8 vCPUs (Intel Xeon)."]}